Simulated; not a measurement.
{"formula": "MnCr2GeS6", "space_group": "R3", "property": "refractive index and optical absorption", "method": {"name": "r²SCAN by independent particles, moved to HSE06's gap, without excitons, local fields, phonons or spin–orbit coupling", "program": "dft", "known_error": "We have no test on magnets, and in our tests on 54 other crystals with direct gaps over 1.2 eV, it missed the refractive index measured below the gap by 3% on average."}, "notes": ["HSE06 can open a false gap in a magnetic chalcogenide, pnictide or intermetallic compound of V, Cr, Fe, Co or Ni that is really a metal, or make a real gap far too wide: in one of our tests three times the measured one.", "The onsets share the error of HSE06's gap. In our tests on 44 magnetic insulators of 3d metals, HSE06 missed the measured gap, mostly an edge of absorption, by 0.7 eV on average, and was usually too wide.", "Coordinates of k are in the reciprocal axes of the conventional cell.", "The remaining notes are on the crystal's structure and ground state.", "r²SCAN can choose the wrong magnetic order, or give one to a crystal that really has none."], "caution": "Some of these results are doubtful; see the notes after them.", "values": {"refractive_index_at_long_wavelengths": 3.29, "electronic_permittivity": 10.8, "refractive_index_at_589_nm": 3.24, "refractive_index_at_589_nm_by_polarisation": {"across c": 3.18, "along c": 3.39}, "birefringence_at_long_wavelengths": 0.057, "birefringence_at_589_nm": 0.211, "abbe_number": null, "onset_of_direct_absorption_at_1_per_μm_eV": 1.63, "onset_above_band_gap_eV": 0.35, "onset_of_direct_absorption_at_10_per_μm_eV": 1.8, "direct_absorption_at_589_nm_per_μm": 19, "efficiency_of_an_ideal_solar_cell_0.5_μm_thick_by_direct_absorption_percent": 21.9}, "structure": {"cell": {"a": 6.093, "c": 16.547}, "sites": [["Mn", "3a", 0, 0, 0], ["Cr", "3a", 0, 0, 0.197], ["Cr", "3a", 0, 0, 0.6993], ["Ge", "3a", 0, 0, 0.5057], ["S", "9b", 0.0404, 0.6852, 0.269], ["S", "9b", 0.0236, 0.3559, 0.7712]], "relaxed_in": "r²SCAN", "starting_structure": "a calculated one from the Alexandria database"}, "ground_state": {"method": "r²SCAN", "program": "dft", "energy_above_hull_meV_per_atom": 118, "magnetic_order": "ferrimagnetic"}, "notes_on_the_results": {"notes": ["Every transition is moved up by 0.86 eV, which makes the least direct gap 1.63 eV, as in HSE06. The band gap in HSE06 is 1.28 eV, and without a phonon or the flip of a spin nothing is absorbed between the two.", "The transition across r²SCAN's least direct gap, at the zone-boundary point k = (0.5, 0, 0.5), is weak: its Kane energy 2|p|²/m is 0.28 eV, as a mean over polarisations (0.09 across c and 0.68 along c). The first transition at that point whose mean Kane energy is 1 eV or more lies 1.63 eV higher.", "The polarisations' onsets lie close together: their spread, from where one reaches 1 per μm to where all do, is 0.03 eV.", "Up to 9 eV, the mean ε₂, smoothed by 0.1 eV, has peaks of 7.9 at 2.0 eV, 11 at 3.2 eV and 11 at 4.5 eV.", "Light of 589 nm lies above the direct gap, so the index there is the real part of a complex one, which we haven't tested and which can change fast with the wavelength. The mean index doesn't rise from 656 nm to 486, where it is 4.20 and 3.88, so it has no Abbe number.", "Sunlight (AM1.5G) offers 36.3 mA/cm² above the band gap of 1.28 eV, of which a film 500 nm thick on a mirror, with no reflection at its front, absorbs 24.4 by direct transitions. With only the radiative loss of a perfect absorber with that gap, a film's efficiency would be 21.9%. That is as uncertain as the absorption near the edge.", "The shift exceeds the gap that it corrects, so the strength of the absorption near the edge is uncertain. Where that absorption is strong, the index is uncertain too, even at long wavelengths. In a magnet one shift for all transitions is crude, and those within an ion's own shell, which colour many such crystals, are missing.", "The remaining notes are on the crystal's structure and ground state.", "Without a U, the gap in r²SCAN of a compound with moments on an open d shell can be several times too narrow."]}, "run_times": {"this_property": ["HSE06 single point with band energies (10 atoms, 50 k-points, bands at 4 k-points, spin-polarised): 44 s on 16 vCPUs (AMD EPYC).", "r²SCAN single point with independent-particle optics (10 atoms, 6×6×6 k-mesh, 98 bands, k·p interpolation between the k-points, spin-polarised): 1.9 min on 4 vCPUs (AMD EPYC).", "r²SCAN single point with independent-particle optics (10 atoms, 6×6×6 k-mesh, 1 k-point for the optics, 30 empty bands, spin-polarised): 1.8 min on 4 vCPUs (AMD EPYC).", "Together these used 26 vCPU-minutes."]}}